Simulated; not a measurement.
{"formula": "La3Zn3Ge2SbO14", "space_group": "P321", "property": "Mössbauer parameters", "of": {"nucleus": "121Sb"}, "method": {"name": "r²SCAN", "program": "dft", "known_error": "In our tests its isomer shifts missed 16 measured ones by 0.5 mm/s on average, and its quadrupole couplings missed 83 measured ones of various elements, three of them Sb's, by 10% in the median."}, "notes": ["The parameters are for atoms at rest. Velocities are for the γ ray of 37.13 keV. The coupling is eQVzz, for the ground level's tabulated quadrupole moment Q of −543 mb (Stone, IAEA, INDC(NDS)-0833, 2021).", "The isomer shift is against InSb, from the density at the nucleus by a straight line that is fitted to the measured shifts of 16 sites. In our tests that line put InSb itself at +0.47 mm/s, and not at zero. How well it ranks similar crystals hasn't been tested.", "Spin–orbit coupling is left out, which can move the gradients at and beside Sb. In our tests it moved some heavy elements' by next to nothing, and Bi's in Bi₂Se₃ by over half.", "The remaining notes are on the crystal's structure and ground state.", "The gap in r²SCAN is typically 20 to 30% too narrow, by our tests."], "values": {"sites": {"Sb": {"isomer_shift_mm_per_s": 7.96, "quadrupole_coupling_mm_per_s": 0.67, "Vzz_1e21_V_per_m2": -1.53, "asymmetry": 0, "Vzz_axis": "along c"}}}, "structure": {"cell": {"a": 8.328, "c": 5.238}, "sites": [["La", "3e", 0.4214, 0, 0], ["Zn", "3f", 0.7633, 0, 0.5], ["Ge", "2d", "1/3", "2/3", 0.5501], ["Sb", "1a", 0, 0, 0], ["O", "2d", "1/3", "2/3", 0.2169], ["O", "6g", 0.0837, 0.2238, 0.2192], ["O", "6g", 0.1516, 0.681, 0.6993]], "relaxed_in": "r²SCAN", "starting_structure": "a calculated one from the Materials Project"}, "ground_state": {"method": "r²SCAN", "program": "dft", "energy_above_hull_meV_per_atom": 3, "magnetic_order": "none"}, "notes_on_the_results": {"notes": ["By Löwdin's projections, Sb's valence shell holds 0.99 s and 1.79 p electrons, of which the p orbital along the axis of Vzz holds 0.62 electrons, and the two across it 0.59 each on average. These counts move charge from anions to cations, so they compare only between sites with like neighbours, and to about 0.03 electron. In our tests an imbalance of under 0.2 electron followed the gradient poorly. In a few test crystals an s electron was worth about −19 mm/s of shift, and a p electron +1."]}, "run_times": {"this_property": ["r²SCAN single point with electric field gradients (23 atoms, 175 k-points): 34 s on 4 vCPUs (AMD EPYC).", "r²SCAN single point (23 atoms, 175 k-points): 49 s on 4 vCPUs (AMD EPYC).", "Together these used 5.5 vCPU-minutes."]}}